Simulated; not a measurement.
{"formula": "TiZn", "space_group": "P4/mmm", "property": "magnetic ground state among collinear orders", "method": {"name": "r²SCAN", "program": "dft", "known_error": "On metals with no moment on V to Ni or in an f shell in our tests, it told rightly whether a magnet has a net moment or is an antiferromagnet in 4 of 7, gave moments to 7 of 18 that have no magnetic order, and made weak magnets' moments several times too large. Its competing phases and elements may have used any of our builds. Put on one zero, their energies agreed within 0.13 meV per atom in nine of ten, but about one magnetic run in fifty ended in another state."}, "notes": ["The moments are spins alone, and a site's is that within a sphere whose radius is about 0.4 of its atom's shortest bond.", "r²SCAN can give a metal moments that are too large, or that the real one lacks, and can choose the wrong order."], "caution": "Some of these results are doubtful; see the notes after them.", "values": {"magnetic_order": "antiferromagnetic", "kind_of_order_is_decided_in_this_method": true, "net_moment_μB_per_formula_unit": 0.0, "site_moments_μB": {"Ti": [0.76, -0.76]}, "list_of_orders": [{"order": "spins opposed in none of the Ti–Ti pairs at 2.81 Å and half at 3.88 Å", "energy_meV_per_magnetic_atom": -5.4}, {"order": "the ground state's order (spins opposed in none of the Ti–Ti pairs at 2.81 Å and all at 3.88 Å)", "energy_meV_per_magnetic_atom": -4.1}, {"order": "parallel spins", "energy_meV_per_magnetic_atom": 0}, {"order": "spins opposed in 1/4 of the Ti–Ti pairs at 2.81 Å and all at 3.88 Å", "energy_meV_per_magnetic_atom": 4.7}]}, "structure": {"cell": {"a": 2.822, "c": 3.858}, "sites": [["Ti", "1a", 0, 0, 0], ["Zn", "1d", 0.5, 0.5, 0.5]], "relaxed_in": "r²SCAN", "starting_structure": "a calculated one from the Open Quantum Materials Database"}, "ground_state": {"method": "r²SCAN", "program": "dft", "energy_above_hull_meV_per_atom": 0}, "notes_on_the_results": {"notes": ["By their coarse meshes of k-points, the list's energies can be several meV off.", "The crystal's relaxation began in space group Cmmm with 2 atoms in the primitive cell, and ended within 0.03 Å of the higher symmetry of space group P4/mmm.", "Spins are parallel out to 2.82 Å, and opposed in all of the Ti–Ti pairs at 3.86 Å and in none at 3.99 Å. The spins form alternating (001) layers, 3.9 Å apart.", "This is the lowest state found from 15 collinear starts. The list's distances and energies, per Ti, are from rougher runs with fewer k-points, on the structure relaxed from parallel spins. With the two compared states relaxed and with the full k-points, this state lies 6.1 meV per Ti below parallel spins. The order that is lowest in the list ends 0.7 meV per Ti above this one. The list leaves out further states, from +10.8 up."]}}